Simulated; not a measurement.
{"formula": "Ti6Co5Cu", "space_group": "Immm", "property": "orbital make-up of the electronic states", "method": {"name": "r²SCAN, with Löwdin's projections of the states", "program": "our DFT code", "known_error": "In our tests on 61 crystals, our DFT code and VASP agreed within 0.05 eV on a centre and 1 point on a share nine times in ten, but another choice of orbitals often changes a share by 10 to 60% of itself, and typically moves a centre by 0.1 eV, or by 0.3 for an early metal's d and 0.7 for a metal's p."}, "notes": ["Our DFT code projects the states on free atoms' orbitals, made orthogonal by Löwdin's method, and our own script averages over energy, so counts and shares are approximate.", "A shell's centre is the mean energy of the middle 80% of its filled states, over all its element's atoms, and its marks are the means around their 10% and 90% points. Its count includes its share of the bonds, so a formally empty shell has one too.", "Energies are from the Fermi level, and states are counted down to −12 eV, or −17 for Ti 3d. A shell may have gaps between its marks, so its centre is a mean and needn't be a level. Weight in a distant band can pull a mark far out, and the centre too.", "Densities of states are of both spins, and are converged to about 5%, except beside narrow peaks and in dips. Those at the Fermi level are averaged over about 0.1 eV, so beside a steep edge they take in its tail.", "The rest of the states lies in shells that aren't named, such as most elements' outer s, or in no orbital, as between the atoms. Most metals' empty p shells aren't projected on, so their neighbours' counts and shares take in part of that weight.", "The remaining notes are on the crystal's structure and ground state.", "r²SCAN puts the magnetic metals Cr, Fe and Co too low in energy beside many of their compounds, so one that has been made can seem unstable, most of all where that element is among its competing phases.", "r²SCAN can give a metal moments that are too large, or that the real one lacks, and can choose the wrong order."], "values": {"filled_shells": {"Ti 3d": {"electrons_per_atom": 3.0, "centre_eV": -2.26, "lower_mark_eV": -4.3, "upper_mark_eV": -0.4}, "Co 3d": {"electrons_per_atom": 7.8, "centre_eV": -2.68, "lower_mark_eV": -4.1, "upper_mark_eV": -1.5}, "Cu 3d": {"electrons_per_atom": 9.6, "centre_eV": -3.71, "lower_mark_eV": -4.3, "upper_mark_eV": -2.4}}, "states_at_the_fermi_level_per_eV_per_atom": 0.64, "mean_states_per_eV_per_atom_in_ranges_from_the_fermi_level": {"−1.5 to 0 eV": 0.65, "−0.3 to 0 eV": 0.57, "0 to 0.3 eV": 0.69, "0 to 1.5 eV": 1.35}, "shares_at_the_fermi_level_percent": {"Ti 3d": 64, "Co 3d": 15, "Cu 3d": 2, "the rest": 18}, "states_at_the_fermi_level_per_eV_per_atom_of_its_element": {"Ti 3d": 0.82, "Co 3d": 0.24, "Cu 3d": 0.17}}, "structure": {"cell": {"a": 4.248, "b": 6.001, "c": 12.742}, "sites": [["Ti", "4g", 0, 0.2469, 0], ["Ti", "8l", 0, 0.2512, 0.3321], ["Co", "2b", 0, 0.5, 0.5], ["Co", "4i", 0, 0, 0.1668], ["Co", "4j", 0.5, 0, 0.334], ["Cu", "2c", 0.5, 0.5, 0]], "relaxed_in": "r²SCAN", "starting_structure": "a calculated one from the Alexandria database"}, "ground_state": {"method": "r²SCAN", "program": "our DFT code", "energy_above_hull_meV_per_atom": 27, "magnetic_order": "ferromagnetic"}, "notes_on_the_results": {"notes": ["Within 1.5 eV of the Fermi level the density of states, per eV and atom and averaged over about 0.1 eV, is highest (2.59) at +1.20 eV. Within 1.5 eV of the Fermi level it is lowest (0.43) at −0.90 eV."]}, "run_times": {"this_property": ["Our DFT code, r²SCAN single point with density of states (12 atoms, 9×9×9 k-mesh, 16×16×16 k-mesh for the density of states, spin-polarised): 2.6 min on 16 vCPUs (AMD EPYC)."]}}